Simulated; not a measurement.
{"formula": "Hg3BeS4", "space_group": "I-42m", "property": "Seebeck coefficient against doping and temperature", "of": {"carriers": "holes"}, "method": {"name": "Boltzmann equation at a constant relaxation time, on HSE06's bands with spin–orbit coupling, as our own script fitted them to its levels and r²SCAN's", "program": "The DFT code and BoltzTraP2 26.3.1", "known_error": "In our tests on 16 doped crystals with gaps under 1 eV in r²SCAN, it missed 66 measured coefficients by 20 μV/K in the median, and nine in ten by under 70."}, "notes": ["BoltzTraP2 interpolated the bands from 175 k-points that symmetry leaves distinct, and misses further points near the edges by about 1 meV.", "Each mass is that of one parabolic band with as many holes and the same conductivity or Seebeck coefficient.", "The values without an axis are for grains of all orientations side by side.", "While one sign of carrier conducts, the coefficient depends on how the relaxation time changes with energy, and not on its length. The second set of values has scattering in proportion to the density of states, which in doped crystals missed measurements by more, nearly always falling short, and sometimes had the wrong sign.", "Doping only moves the Fermi level in the static crystal's bands, which is crude at 10²¹ per cm³. Phonon drag and polarons are left out, and whether the crystal can be so doped or so heated isn't calculated."], "caution": "Some of these results are doubtful; see the notes after them.", "values": {"net_doping_per_cm3": [1e+18, 1e+19, 1e+20, 1e+21], "seebeck_coefficient_microvolt_per_K": {"300 K": [544, 348, 175, 77], "600 K": [676, 479, 289, 135], "900 K": [745, 548, 352, 174]}, "seebeck_coefficient_with_scattering_by_density_of_states_microvolt_per_K": {"300 K": [465, 269, 94, 33], "600 K": [574, 376, 189, 65], "900 K": [619, 449, 257, 101]}, "seebeck_coefficient_by_axis_microvolt_per_K": {"a": {"300 K": [540, 344, 169, 80], "600 K": [673, 476, 287, 139], "900 K": [746, 548, 354, 177]}, "c": {"300 K": [550, 355, 186, 73], "600 K": [681, 484, 293, 129], "900 K": [744, 546, 350, 169]}}, "conductivity_over_relaxation_time_1e18_per_ohm_m_s": {"300 K": [0.036, 0.36, 3.4, 29], "600 K": [0.031, 0.31, 3.0, 27], "900 K": [0.028, 0.28, 2.7, 25]}, "conductivity_over_relaxation_time_by_axis_1e18_per_ohm_m_s": {"a": {"300 K": [0.035, 0.35, 3.3, 26], "600 K": [0.029, 0.29, 2.8, 25], "900 K": [0.026, 0.26, 2.5, 23]}, "c": {"300 K": [0.038, 0.38, 3.7, 35], "600 K": [0.035, 0.35, 3.5, 32], "900 K": [0.031, 0.31, 3.1, 28]}}, "undoped_seebeck_coefficient_microvolt_per_K": {"900 K": -520}, "undoped_seebeck_coefficient_with_scattering_by_density_of_states_microvolt_per_K": {"900 K": -745}, "undoped_seebeck_coefficient_by_axis_microvolt_per_K": {"a": {"900 K": -545}, "c": {"900 K": -464}}, "undoped_conductivity_over_relaxation_time_1e18_per_ohm_m_s": {"900 K": 0.0014}, "undoped_conductivity_over_relaxation_time_by_axis_1e18_per_ohm_m_s": {"a": {"900 K": 0.0014}, "c": {"900 K": 0.0013}}, "undoped_carriers_of_each_sign_per_cm3": {"900 K": 7500000000000000.0}, "fermi_level_below_the_valence_band_top_eV": {"300 K": [-0.09, -0.03, 0.04, 0.18], "600 K": [-0.26, -0.14, -0.01, 0.16], "900 K": [-0.46, -0.28, -0.09, 0.12]}, "conductivity_mass_in_electron_masses": {"300 K": [0.79, 0.79, 0.83, 0.98], "600 K": [0.9, 0.91, 0.92, 1.0], "900 K": [1.0, 1.0, 1.0, 1.1]}, "seebeck_mass_in_electron_masses": {"300 K": [1.5, 1.5, 1.7, 2.7], "600 K": [2.1, 2.1, 2.2, 2.6], "900 K": [2.4, 2.4, 2.4, 2.5]}, "highest_power_factor_over_relaxation_time_1e10_W_per_m_K2_s": {"300 K": 17, "600 K": 50, "900 K": 76}, "doping_at_that_power_factor_per_cm3": {"300 K": 1e+21, "600 K": 1e+21, "900 K": 1e+21}, "seebeck_coefficient_at_that_power_factor_microvolt_per_K": {"300 K": 77, "600 K": 135, "900 K": 174}, "with_a_coefficient_of_at_least_100_microvolt_per_K": {"highest_power_factor_over_relaxation_time_1e10_W_per_m_K2_s": {"300 K": 16}, "doping_at_that_power_factor_per_cm3": {"300 K": 5e+20}, "seebeck_coefficient_at_that_power_factor_microvolt_per_K": {"300 K": 100}}, "gap_of_these_bands_eV": 1.38}, "structure": {"cell": {"a": 5.661, "c": 11.19}, "sites": [["Hg", "2a", 0, 0, 0], ["Hg", "4d", 0, 0.5, 0.25], ["Be", "2b", 0, 0, 0.5], ["S", "8i", 0.2164, 0.2164, 0.39]], "relaxed_in": "r²SCAN", "starting_structure": "a calculated one from the Open Quantum Materials Database"}, "ground_state": {"method": "r²SCAN", "program": "dft", "energy_above_hull_meV_per_atom": 50, "magnetic_order": "none"}, "notes_on_the_results": {"notes": ["The bands are r²SCAN's, corrected by a fit to HSE06's own levels at 44 k-points. Near the edges the fit misses a point that is left out of it by about 5 meV, on average.", "The bands have a gap of 1.38 eV, against a gap of 0.78 eV in r²SCAN with spin–orbit coupling.", "Within 0.3 eV of their top, the valence bands have maxima at Γ (one valley, shared by 2 bands), at Γ (one valley, 0.15 eV lower) and at a point near k = (0.58, 0, 0) (4 valleys, in one spin–orbit branch, 0.22 eV lower). Here k is in the reciprocal axes of the conventional cell. Valleys with a barrier of under 15 meV between them count as one. Where the coupling parts the spins, a valley that is named for a point may lie beside it.", "At 900 K and light doping, the undoped crystal's own electrons and holes shrink the second set's values, which then hang on the gap.", "The undoped values hang on the gap, and the coefficient above all on the assumption that electrons and holes have the same relaxation time. At 900 K they hold only for a perfect crystal, since a real one's defects can outnumber so few carriers. At 900 K the coefficient can be tens of μV/K off, since the sums count no state over 18 kT from the Fermi level. At 300 and 600 K the gap is too wide for the sums to give them.", "The highest power factor is sought among the dopings of 10¹⁷ to 10²¹ per cm³ that give the coefficient the carriers' own sign, and leave the Fermi level within 0.5 eV of the gap. At 300, 600 and 900 K it is still rising at one of those limits. At 300 K its coefficient is under 100 μV/K in size, so the carriers' own conduction of heat would leave a poor thermoelectric.", "The remaining notes are on the crystal's structure and ground state.", "Without spin–orbit coupling, a narrow gap in r²SCAN of a compound of Sb, Te, Hg or Tl can be too wide as well as too narrow."]}, "run_times": {"this_property": ["r²SCAN+SOC single point with band energies, 4 runs (8 atoms, 5×5×5 k-mesh): from 12 s (bands at 20 k-points) to 29 s (bands at 97 k-points) on 16 vCPUs (AMD EPYC), summing to 76 s.", "r²SCAN+SOC single point with band energies (8 atoms, 5×5×5 k-mesh, bands at 6 k-points): 22 s on 4 vCPUs (AMD EPYC).", "Gaussian-process model of a hybrid's correction to the bands, 3 runs: 1 to 2 s each on 4 vCPUs (Intel Xeon), summing to 5 s.", "HSE06+SOC single point with band energies, 2 runs (8 atoms, 3×3×3 k-mesh, light settings): 2.1 min (bands at 17 k-points) and 3.3 min (bands at 21 k-points) on 16 vCPUs (AMD EPYC).", "BoltzTraP2, band interpolation and Boltzmann transport (8 atoms, 10 bands, 175 irreducible k-points): 8 s on 4 vCPUs (Intel Xeon).", "BoltzTraP2, band interpolation and search for valleys (8 atoms, 10 bands, 175 irreducible k-points): 11 s on 4 vCPUs (Intel Xeon).", "Together these used 1.8 vCPU-hours."]}}